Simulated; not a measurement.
{"formula": "TiAl", "space_group": "P4/mmm", "property": "the elastic constants, and the bulk, shear and Young's moduli", "method": {"name": "small strains, starting from the crystal as relaxed in r²SCAN", "program": "our DFT code", "run_in": "r²SCAN", "as_run": ["Our DFT code strained the relaxed crystal, in r²SCAN."], "in_general": "The cell is strained slightly along each independent direction, its atoms are relaxed, and the elastic constants are read from the stresses, in the ground state's own method and magnetic order. The moduli are Hill's means for a dense polycrystal at 0 K. They say how a perfect crystal gives at first, and nothing of when it yields or breaks. Our DFT code, VASP or ABINIT gives the forces and stresses, and our own scripts fit the constants to them. Outside our DFT code they also relax the atoms, and they correct VASP's stress for its cutoff."}, "notes": ["Our DFT code strained the relaxed crystal, in r²SCAN."], "values": {"bulk_modulus_in_GPa": 115, "shear_modulus_in_GPa": 76, "Young's_modulus_in_GPa": 187}, "structure": {"cell": {"a": 2.81, "c": 4.075}, "sites": [["Ti", "1a", 0, 0, 0], ["Al", "1d", 0.5, 0.5, 0.5]], "relaxed_in": "r²SCAN", "starting_structure": "a calculated one from the Materials Project"}, "notes_on_the_results": {"notes": ["Elastic constants in GPa (atoms relaxed under strains of about 2%, x along a and y in the plane of a and b): C₁₁ = 207, C₁₂ = 62.7, C₁₃ = 81.4, C₃₃ = 170, C₄₄ = 123, C₆₆ = 49.2.", "A polycrystal, by Hill's mean: bulk modulus 115 GPa, shear modulus 76.3 GPa, Young's modulus 187 GPa, Poisson's ratio 0.23."]}, "run_times": {"this_calculation": ["Our DFT code, r²SCAN relaxation in a fixed cell for the elastic constants, 5 runs (4 atoms, 19×19×19 k-mesh, spin-polarised, 1 step): 26 to 97 s each on 16 vCPUs (AMD EPYC), summing to 4.8 min."]}}